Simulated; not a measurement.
{"material": "amorphous LaNbO₄ on GaN", "family": "amorphous insulators on GaN and silicon carbide", "design": {"channel": "GaN", "host": "Nb", "guest": "La", "share": 0.5, "nitrogen": 0}, "what": "one periodic stack of amorphous LaNbO₄ and GaN(0001), with two interfaces", "formula": "Ga120La17Nb17H18N120O77", "method": "Quenched from the melt with the learned potential PET-MAD, and partly relaxed in r²SCAN with the channel's inner planes held. The barriers use this stack's line-up, HSE06 edges for the channel, and dielectric-dependent PBE0 edges for the vibrating glass. The channel is two mirrored halves, whose backs are capped with hydrogen and face each other across a gap.", "check_against_measurements": {"summary": "Barriers for holes were compared with 18 photoemission values from three groups, mostly of simple oxides on GaN. A change of insulator within one group's values was 0.63 eV off, against 1.03 eV for predicting no change, but among the metal oxides alone it was hardly better than predicting no change. Barriers for electrons failed the same check (1.6 eV off, no better than no change), and oxynitrides, the interface's own dipole and the other properties are unchecked.", "properties": {"barrier for holes": {"bar": "missed, with an error in a change of 0.63 eV, where 0.5 was allowed and predicting no change gives 1.03", "least_change_taken_as_resolved": "0.65 eV"}}, "failed": {"barrier for electrons": "an error in a change of 1.63 eV, against a bar of 0.50 and 1.60 for predicting no change"}}, "known_limit": "Against 12 measured cases on GaN and SiC, ten of this method's conduction edges were within about 0.8 eV, as often high as low. MgO's was about 3 eV too low, and that of an oxide of Al and Ti 1.5 eV too high. So a change in the barrier for electrons between insulators was no better than predicting none.", "caveats": ["By our own rule, a cell is partly crystallised if its cations' strongest Bragg peak is over half a perfect crystal's. Glassy ones have 0.15 to 0.4 of it, and some lie between.", "The hybrid's gaps of these glasses can miss those of real films by about 2 eV either way. Silica's is 9.9 eV against a measured 8.9 (Afanas'ev and Stesmans, 2000), and MgO's barriers on GaN are 2.3 eV for holes and 0.1 for electrons, against a measured 1.2 and 2.8 (Supardan and colleagues, 2019)."], "against_photoemission": "This very pair wasn't compared. In the check's La₂O₃ on GaN, the barrier for holes is 0.97 eV below one group's measured value. This design may miss by another amount.", "quench_ps": 13.8, "partly_crystallised": false, "strongest_bragg_peak_of_the_cations": 0.195, "barriers_ev": {"electrons": 1.238, "holes": 0.968}, "r2scan_gap_at_one_k_point_ev": 2.061, "largest_force_left_ev_angstrom": 0.416, "structure_from_learned_potential": {"lattice_angstrom": [[9.567, 5.524, 0.0], [-9.567, 5.524, 0.0], [0.0, 0.0, 48.131]], "sites_fractional": [["Ga", 0.9972, 0.507, 0.5816], ["Ga", 0.1711, 0.8584, 0.5836], ["Ga", 0.9933, 0.0009, 0.5861], ["Ga", 0.1657, 0.334, 0.5817], ["Ga", 0.3254, 0.6678, 0.5831], ["Ga", 0.3235, 0.1508, 0.5821], ["Ga", 0.498, 0.5023, 0.5823], ["Ga", 0.6686, 0.8352, 0.587], ["Ga", 0.5037, 0.0011, 0.5742], ["Ga", 0.665, 0.3375, 0.5829], ["Ga", 0.8384, 0.6698, 0.5819], ["Ga", 0.8351, 0.1748, 0.5858], ["N", 0.1641, 0.6805, 0.5709], ["N", 0.3405, 0.001, 0.5656], ["N", 0.1632, 0.1663, 0.5705], ["N", 0.3308, 0.5034, 0.5696], ["N", 0.4993, 0.83, 0.5711], ["N", 0.4914, 0.3283, 0.5714], ["N", 0.6671, 0.6693, 0.5706], ["N", 0.8295, 0.0049, 0.5714], ["N", 0.6686, 0.1716, 0.5696], ["N", 0.8297, 0.4994, 0.5682], ["N", 0.0014, 0.8433, 0.5692], ["N", 0.0004, 0.3377, 0.5698], ["Ga", 0.1661, 0.6692, 0.5296], ["Ga", 0.3323, 0.9996, 0.5264], ["Ga", 0.165, 0.1656, 0.5294], ["Ga", 0.3328, 0.4999, 0.5289], ["Ga", 0.5006, 0.8303, 0.5287], ["Ga", 0.4988, 0.3324, 0.5295], ["Ga", 0.6674, 0.6678, 0.5296], ["Ga", 0.8332, 0.0007, 0.5305], ["Ga", 0.6699, 0.1697, 0.5283], ["Ga", 0.8332, 0.5003, 0.5283], ["Ga", 0.0004, 0.8353, 0.5291], ["Ga", 0.9996, 0.3332, 0.5292], ["N", 0.0, 0.5, 0.5157], ["N", 0.1667, 0.8333, 0.5157], ["N", 0.0, 0.0, 0.5157], ["N", 0.1667, 0.3333, 0.5157], ["N", 0.3333, 0.6667, 0.5157], ["N", 0.3333, 0.1667, 0.5157], ["N", 0.5, 0.5, 0.5157], ["N", 0.6667, 0.8333, 0.5157], ["N", 0.5, 0.0, 0.5157], ["N", 0.6667, 0.3333, 0.5157], ["N", 0.8333, 0.6667, 0.5157], ["N", 0.8333, 0.1667, 0.5157], ["Ga", 0.0, 0.5, 0.475], ["Ga", 0.1667, 0.8333, 0.475], ["Ga", 0.0, 0.0, 0.475], ["Ga", 0.1667, 0.3333, 0.475], ["Ga", 0.3333, 0.6667, 0.475], ["Ga", 0.3333, 0.1667, 0.475], ["Ga", 0.5, 0.5, 0.475], ["Ga", 0.6667, 0.8333, 0.475], ["Ga", 0.5, 0.0, 0.475], ["Ga", 0.6667, 0.3333, 0.475], ["Ga", 0.8333, 0.6667, 0.475], ["Ga", 0.8333, 0.1667, 0.475], ["N", 0.1667, 0.6667, 0.4617], ["N", 0.3333, 1.0, 0.4617], ["N", 0.1667, 0.1667, 0.4617], ["N", 0.3333, 0.5, 0.4617], ["N", 0.5, 0.8333, 0.4617], ["N", 0.5, 0.3333, 0.4617], ["N", 0.6667, 0.6667, 0.4617], ["N", 0.8333, 1.0, 0.4617], ["N", 0.6667, 0.1667, 0.4617], ["N", 0.8333, 0.5, 0.4617], ["N", 0.0, 0.8333, 0.4617], ["N", 1.0, 0.3333, 0.4617], ["Ga", 0.1667, 0.6667, 0.4211], ["Ga", 0.3333, 1.0, 0.4211], ["Ga", 0.1667, 0.1667, 0.4211], ["Ga", 0.3333, 0.5, 0.4211], ["Ga", 0.5, 0.8333, 0.4211], ["Ga", 0.5, 0.3333, 0.4211], ["Ga", 0.6667, 0.6667, 0.4211], ["Ga", 0.8333, 1.0, 0.4211], ["Ga", 0.6667, 0.1667, 0.4211], ["Ga", 0.8333, 0.5, 0.4211], ["Ga", 0.0, 0.8333, 0.4211], ["Ga", 1.0, 0.3333, 0.4211], ["N", 0.0, 0.5, 0.4078], ["N", 0.1667, 0.8333, 0.4078], ["N", 0.0, 0.0, 0.4078], ["N", 0.1667, 0.3333, 0.4078], ["N", 0.3333, 0.6667, 0.4078], ["N", 0.3333, 0.1667, 0.4078], ["N", 0.5, 0.5, 0.4078], ["N", 0.6667, 0.8333, 0.4078], ["N", 0.5, 0.0, 0.4078], ["N", 0.6667, 0.3333, 0.4078], ["N", 0.8333, 0.6667, 0.4078], ["N", 0.8333, 0.1667, 0.4078], ["Ga", 0.0, 0.5, 0.3671], ["Ga", 0.1667, 0.8333, 0.3671], ["Ga", 0.0, 0.0, 0.3671], ["Ga", 0.1667, 0.3333, 0.3671], ["Ga", 0.3333, 0.6667, 0.3671], ["Ga", 0.3333, 0.1667, 0.3671], ["Ga", 0.5, 0.5, 0.3671], ["Ga", 0.6667, 0.8333, 0.3671], ["Ga", 0.5, 0.0, 0.3671], ["Ga", 0.6667, 0.3333, 0.3671], ["Ga", 0.8333, 0.6667, 0.3671], ["Ga", 0.8333, 0.1667, 0.3671], ["N", 0.1667, 0.6667, 0.3538], ["N", 0.3333, 1.0, 0.3538], ["N", 0.1667, 0.1667, 0.3538], ["N", 0.3333, 0.5, 0.3538], ["N", 0.5, 0.8333, 0.3538], ["N", 0.5, 0.3333, 0.3538], ["N", 0.6667, 0.6667, 0.3538], ["N", 0.8333, 1.0, 0.3538], ["N", 0.6667, 0.1667, 0.3538], ["N", 0.8333, 0.5, 0.3538], ["N", 0.0, 0.8333, 0.3538], ["N", 1.0, 0.3333, 0.3538], ["H", 0.3333, 1.0, 0.3326], ["H", 0.1667, 0.1667, 0.3326], ["H", 0.3333, 0.5, 0.3326], ["H", 0.5, 0.8333, 0.3326], ["H", 0.6667, 0.6667, 0.3326], ["H", 0.6667, 0.1667, 0.3326], ["H", 0.8333, 0.5, 0.3326], ["H", 0.0, 0.8333, 0.3326], ["H", 1.0, 0.3333, 0.3326], ["Ga", 0.0014, 0.5012, 0.001], ["Ga", 0.1754, 0.8372, 0.001], ["Ga", 0.0009, 0.9957, 0.9967], ["Ga", 0.1651, 0.3336, 0.998], ["Ga", 0.3351, 0.6672, 0.9999], ["Ga", 0.3331, 0.1674, 0.9995], ["Ga", 0.4985, 0.4956, 0.0007], ["Ga", 0.6657, 0.837, 0.002], ["Ga", 0.5024, 0.002, 0.0004], ["Ga", 0.6704, 0.3326, 0.0024], ["Ga", 0.8307, 0.6653, 0.0002], ["Ga", 0.8389, 0.167, 0.0002], ["N", 0.1698, 0.668, 0.0136], ["N", 0.3381, 0.0054, 0.0136], ["N", 0.1655, 0.167, 0.0115], ["N", 0.3325, 0.4983, 0.0125], ["N", 0.4962, 0.8337, 0.014], ["N", 0.5008, 0.3312, 0.0139], ["N", 0.6633, 0.6663, 0.0132], ["N", 0.8387, 0.0001, 0.0131], ["N", 0.6711, 0.1657, 0.0135], ["N", 0.835, 0.5011, 0.0137], ["N", 0.0031, 0.8318, 0.0124], ["N", 0.0015, 0.334, 0.0132], ["Ga", 0.1674, 0.6671, 0.0541], ["Ga", 0.3343, 0.0012, 0.0541], ["Ga", 0.1661, 0.1666, 0.0529], ["Ga", 0.3328, 0.4994, 0.0536], ["Ga", 0.4989, 0.8331, 0.0543], ["Ga", 0.4995, 0.3327, 0.0543], ["Ga", 0.6662, 0.6663, 0.054], ["Ga", 0.8352, 0.0004, 0.0537], ["Ga", 0.6675, 0.1661, 0.0542], ["Ga", 0.8341, 0.5007, 0.0543], ["Ga", 0.0006, 0.8338, 0.0534], ["Ga", 0.0005, 0.3333, 0.0539], ["N", 0.0, 0.5, 0.0673], ["N", 0.1667, 0.8333, 0.0673], ["N", 0.0, 0.0, 0.0673], ["N", 0.1667, 0.3333, 0.0673], ["N", 0.3333, 0.6667, 0.0673], ["N", 0.3333, 0.1667, 0.0673], ["N", 0.5, 0.5, 0.0673], ["N", 0.6667, 0.8333, 0.0673], ["N", 0.5, 0.0, 0.0673], ["N", 0.6667, 0.3333, 0.0673], ["N", 0.8333, 0.6667, 0.0673], ["N", 0.8333, 0.1667, 0.0673], ["Ga", 0.0, 0.5, 0.1079], ["Ga", 0.1667, 0.8333, 0.1079], ["Ga", 0.0, 0.0, 0.1079], ["Ga", 0.1667, 0.3333, 0.1079], ["Ga", 0.3333, 0.6667, 0.1079], ["Ga", 0.3333, 0.1667, 0.1079], ["Ga", 0.5, 0.5, 0.1079], ["Ga", 0.6667, 0.8333, 0.1079], ["Ga", 0.5, 0.0, 0.1079], ["Ga", 0.6667, 0.3333, 0.1079], ["Ga", 0.8333, 0.6667, 0.1079], ["Ga", 0.8333, 0.1667, 0.1079], ["N", 0.1667, 0.6667, 0.1212], ["N", 0.3333, 1.0, 0.1212], ["N", 0.1667, 0.1667, 0.1212], ["N", 0.3333, 0.5, 0.1212], ["N", 0.5, 0.8333, 0.1212], ["N", 0.5, 0.3333, 0.1212], ["N", 0.6667, 0.6667, 0.1212], ["N", 0.8333, 1.0, 0.1212], ["N", 0.6667, 0.1667, 0.1212], ["N", 0.8333, 0.5, 0.1212], ["N", 0.0, 0.8333, 0.1212], ["N", 1.0, 0.3333, 0.1212], ["Ga", 0.1667, 0.6667, 0.1619], ["Ga", 0.3333, 1.0, 0.1619], ["Ga", 0.1667, 0.1667, 0.1619], ["Ga", 0.3333, 0.5, 0.1619], ["Ga", 0.5, 0.8333, 0.1619], ["Ga", 0.5, 0.3333, 0.1619], ["Ga", 0.6667, 0.6667, 0.1619], ["Ga", 0.8333, 1.0, 0.1619], ["Ga", 0.6667, 0.1667, 0.1619], ["Ga", 0.8333, 0.5, 0.1619], ["Ga", 0.0, 0.8333, 0.1619], ["Ga", 1.0, 0.3333, 0.1619], ["N", 0.0, 0.5, 0.1752], ["N", 0.1667, 0.8333, 0.1752], ["N", 0.0, 0.0, 0.1752], ["N", 0.1667, 0.3333, 0.1752], ["N", 0.3333, 0.6667, 0.1752], ["N", 0.3333, 0.1667, 0.1752], ["N", 0.5, 0.5, 0.1752], ["N", 0.6667, 0.8333, 0.1752], ["N", 0.5, 0.0, 0.1752], ["N", 0.6667, 0.3333, 0.1752], ["N", 0.8333, 0.6667, 0.1752], ["N", 0.8333, 0.1667, 0.1752], ["Ga", 0.0, 0.5, 0.2158], ["Ga", 0.1667, 0.8333, 0.2158], ["Ga", 0.0, 0.0, 0.2158], ["Ga", 0.1667, 0.3333, 0.2158], ["Ga", 0.3333, 0.6667, 0.2158], ["Ga", 0.3333, 0.1667, 0.2158], ["Ga", 0.5, 0.5, 0.2158], ["Ga", 0.6667, 0.8333, 0.2158], ["Ga", 0.5, 0.0, 0.2158], ["Ga", 0.6667, 0.3333, 0.2158], ["Ga", 0.8333, 0.6667, 0.2158], ["Ga", 0.8333, 0.1667, 0.2158], ["N", 0.1667, 0.6667, 0.2291], ["N", 0.3333, 1.0, 0.2291], ["N", 0.1667, 0.1667, 0.2291], ["N", 0.3333, 0.5, 0.2291], ["N", 0.5, 0.8333, 0.2291], ["N", 0.5, 0.3333, 0.2291], ["N", 0.6667, 0.6667, 0.2291], ["N", 0.8333, 1.0, 0.2291], ["N", 0.6667, 0.1667, 0.2291], ["N", 0.8333, 0.5, 0.2291], ["N", 0.0, 0.8333, 0.2291], ["N", 1.0, 0.3333, 0.2291], ["H", 0.3333, 1.0, 0.2503], ["H", 0.1667, 0.1667, 0.2503], ["H", 0.3333, 0.5, 0.2503], ["H", 0.5, 0.8333, 0.2503], ["H", 0.6667, 0.6667, 0.2503], ["H", 0.6667, 0.1667, 0.2503], ["H", 0.8333, 0.5, 0.2503], ["H", 0.0, 0.8333, 0.2503], ["H", 1.0, 0.3333, 0.2503], ["O", 0.6643, 0.322, 0.8565], ["Nb", 0.1403, 0.8142, 0.7417], ["O", 0.8832, 0.6781, 0.6177], ["O", 0.5177, 0.4774, 0.8525], ["Nb", 0.1526, 0.4789, 0.6398], ["O", 0.6068, 0.5997, 0.6765], ["O", 0.2219, 0.8566, 0.9628], ["O", 0.0333, 0.92, 0.6798], ["O", 0.9157, 0.0538, 0.7449], ["O", 0.9974, 0.7115, 0.8693], ["O", 0.646, 0.8567, 0.9648], ["Nb", 0.7958, 0.5346, 0.7735], ["O", 0.1799, 0.9335, 0.781], ["O", 0.6684, 0.1447, 0.7868], ["O", 0.2797, 0.6399, 0.6208], ["Nb", 0.5779, 0.9444, 0.808], ["O", 0.9949, 0.4834, 0.6199], ["O", 0.5019, 0.6502, 0.8933], ["O", 0.013, 0.4252, 0.6685], ["La", 0.9874, 0.9685, 0.7838], ["O", 0.8202, 0.7051, 0.7867], ["O", 0.3434, 0.9296, 0.7392], ["O", 0.0068, 0.0304, 0.8837], ["La", 0.0073, 0.7397, 0.9358], ["O", 0.8184, 0.5245, 0.6694], ["O", 0.6097, 0.4247, 0.7832], ["La", 0.0153, 0.4863, 0.7159], ["La", 0.6251, 0.4098, 0.7017], ["O", 0.8391, 0.1595, 0.961], ["O", 0.3583, 0.1237, 0.8204], ["Nb", 0.4445, 0.4915, 0.6577], ["O", 0.7788, 0.7728, 0.8492], ["La", 0.4305, 0.1824, 0.8666], ["Nb", 0.3095, 0.3993, 0.7531], ["O", 0.8066, 0.9418, 0.688], ["La", 0.1269, 0.1448, 0.9262], ["O", 0.1057, 0.6109, 0.9153], ["O", 0.4941, 0.4653, 0.9619], ["O", 0.7146, 0.9282, 0.7875], ["Nb", 0.9492, 0.8596, 0.8679], ["O", 0.5175, 0.0172, 0.961], ["Nb", 0.2344, 0.9111, 0.8216], ["O", 0.6636, 0.3277, 0.9634], ["Nb", 0.3496, 0.9799, 0.9337], ["O", 0.2474, 0.2173, 0.7651], ["O", 0.5092, 0.7766, 0.8283], ["Nb", 0.3688, 0.476, 0.8777], ["O", 0.7214, 0.2502, 0.6734], ["O", 0.6114, 0.4562, 0.9134], ["O", 0.2384, 0.0143, 0.6118], ["La", 0.5765, 0.6199, 0.8125], ["O", 0.1633, 0.3327, 0.6222], ["O", 0.8578, 0.2873, 0.7402], ["O", 0.3148, 0.2874, 0.8885], ["Nb", 0.9716, 0.0048, 0.7076], ["La", 0.8281, 0.7668, 0.6513], ["La", 0.43, 0.1549, 0.7757], ["O", 0.7153, 0.9109, 0.9152], ["O", 0.1514, 0.3456, 0.9589], ["La", 0.7057, 0.0259, 0.6554], ["O", 0.3895, 0.8717, 0.9114], ["O", 0.4654, 0.1685, 0.9169], ["O", 0.816, 0.1973, 0.6233], ["Nb", 0.527, 0.3282, 0.9429], ["O", 0.0205, 0.8926, 0.737], ["O", 0.0908, 0.1743, 0.6936], ["La", 0.651, 0.6918, 0.9351], ["O", 0.8082, 0.5216, 0.7349], ["Nb", 0.8196, 0.387, 0.647], ["O", 0.6697, 0.8445, 0.6251], ["La", 0.1311, 0.5157, 0.7977], ["O", 0.3704, 0.5146, 0.785], ["O", 0.192, 0.9642, 0.9149], ["O", 0.8137, 0.662, 0.9624], ["O", 0.6623, 0.1023, 0.9087], ["La", 0.7375, 0.5381, 0.8726], ["O", 0.174, 0.7189, 0.8192], ["O", 0.2908, 0.5127, 0.669], ["O", 0.0235, 0.516, 0.963], ["La", 0.8108, 0.2827, 0.8296], ["O", 0.1697, 0.4402, 0.7435], ["La", 0.1684, 0.6434, 0.8687], ["O", 0.9478, 0.2194, 0.7915], ["O", 0.3241, 0.9229, 0.8559], ["O", 0.4968, 0.9701, 0.6815], ["O", 0.0237, 0.4529, 0.8415], ["O", 0.0709, 0.647, 0.7608], ["Nb", 0.6857, 0.0289, 0.941], ["O", 0.2911, 0.5169, 0.8485], ["O", 0.8815, 0.4598, 0.7948], ["O", 0.6464, 0.0073, 0.7348], ["Nb", 0.51, 0.0226, 0.7174], ["O", 0.4859, 0.5121, 0.6205], ["O", 0.6824, 0.356, 0.6208], ["Nb", 0.1709, 0.5179, 0.941], ["O", 0.9776, 0.9987, 0.6244], ["O", 0.0705, 0.9259, 0.8322], ["La", 0.5721, 0.8925, 0.8793], ["O", 0.0129, 0.9842, 0.9589], ["O", 0.326, 0.646, 0.9605], ["La", 0.173, 0.1071, 0.6502], ["O", 0.4095, 0.3161, 0.6667], ["O", 0.1225, 0.7302, 0.7085], ["O", 0.5349, 0.1983, 0.7258], ["O", 0.6524, 0.0464, 0.8408], ["O", 0.4505, 0.442, 0.7283], ["O", 0.847, 0.7505, 0.9031], ["Nb", 0.815, 0.1416, 0.7628], ["O", 0.4107, 0.9353, 0.7967], ["O", 0.3446, 0.1729, 0.9602], ["O", 0.2248, 0.4619, 0.9061]]}, "structure_after_r2scan": {"lattice_angstrom": [[9.567, 5.524, 0.0], [-9.567, 5.524, 0.0], [0.0, 0.0, 48.131]], "sites_fractional": [["Ga", 0.9987, 0.5045, 0.5825], ["Ga", 0.1705, 0.8541, 0.5838], ["Ga", 0.9945, 0.9989, 0.5867], ["Ga", 0.1672, 0.3322, 0.5821], ["Ga", 0.3269, 0.6656, 0.5838], ["Ga", 0.3249, 0.1487, 0.5822], ["Ga", 0.4999, 0.5003, 0.5827], ["Ga", 0.6704, 0.8321, 0.587], ["Ga", 0.5043, 0.9997, 0.5748], ["Ga", 0.667, 0.3356, 0.5831], ["Ga", 0.8422, 0.669, 0.5818], ["Ga", 0.8361, 0.1721, 0.5857], ["N", 0.1654, 0.6774, 0.5711], ["N", 0.3407, 0.9982, 0.5657], ["N", 0.1646, 0.1645, 0.5706], ["N", 0.3331, 0.502, 0.5698], ["N", 0.5005, 0.8287, 0.5713], ["N", 0.4934, 0.3266, 0.5713], ["N", 0.6694, 0.6669, 0.5705], ["N", 0.8309, 0.0026, 0.5714], ["N", 0.6697, 0.1696, 0.5696], ["N", 0.8319, 0.4975, 0.5683], ["N", 0.0037, 0.8436, 0.5689], ["N", 0.002, 0.3357, 0.5698], ["Ga", 0.1661, 0.6689, 0.5299], ["Ga", 0.3325, 0.9994, 0.5266], ["Ga", 0.1649, 0.1654, 0.5297], ["Ga", 0.333, 0.4998, 0.5292], ["Ga", 0.5005, 0.8302, 0.5291], ["Ga", 0.4989, 0.3321, 0.5298], ["Ga", 0.6677, 0.6675, 0.5298], ["Ga", 0.8336, 0.0005, 0.5306], ["Ga", 0.6698, 0.1694, 0.5286], ["Ga", 0.8336, 0.5001, 0.5286], ["Ga", 0.0009, 0.8357, 0.5291], ["Ga", 0.9999, 0.3332, 0.5294], ["N", 0.0, 0.5, 0.5157], ["N", 0.1667, 0.8333, 0.5157], ["N", 0.0, 0.0, 0.5157], ["N", 0.1667, 0.3333, 0.5157], ["N", 0.3333, 0.6667, 0.5157], ["N", 0.3333, 0.1667, 0.5157], ["N", 0.5, 0.5, 0.5157], ["N", 0.6667, 0.8333, 0.5157], ["N", 0.5, 0.0, 0.5157], ["N", 0.6667, 0.3333, 0.5157], ["N", 0.8333, 0.6667, 0.5157], ["N", 0.8333, 0.1667, 0.5157], ["Ga", 0.0, 0.5, 0.475], ["Ga", 0.1667, 0.8333, 0.475], ["Ga", 0.0, 0.0, 0.475], ["Ga", 0.1667, 0.3333, 0.475], ["Ga", 0.3333, 0.6667, 0.475], ["Ga", 0.3333, 0.1667, 0.475], ["Ga", 0.5, 0.5, 0.475], ["Ga", 0.6667, 0.8333, 0.475], ["Ga", 0.5, 0.0, 0.475], ["Ga", 0.6667, 0.3333, 0.475], ["Ga", 0.8333, 0.6667, 0.475], ["Ga", 0.8333, 0.1667, 0.475], ["N", 0.1667, 0.6667, 0.4617], ["N", 0.3333, 1.0, 0.4617], ["N", 0.1667, 0.1667, 0.4617], ["N", 0.3333, 0.5, 0.4617], ["N", 0.5, 0.8333, 0.4617], ["N", 0.5, 0.3333, 0.4617], ["N", 0.6667, 0.6667, 0.4617], ["N", 0.8333, 1.0, 0.4617], ["N", 0.6667, 0.1667, 0.4617], ["N", 0.8333, 0.5, 0.4617], ["N", 0.0, 0.8333, 0.4617], ["N", 1.0, 0.3333, 0.4617], ["Ga", 0.1667, 0.6667, 0.4211], ["Ga", 0.3333, 1.0, 0.4211], ["Ga", 0.1667, 0.1667, 0.4211], ["Ga", 0.3333, 0.5, 0.4211], ["Ga", 0.5, 0.8333, 0.4211], ["Ga", 0.5, 0.3333, 0.4211], ["Ga", 0.6667, 0.6667, 0.4211], ["Ga", 0.8333, 1.0, 0.4211], ["Ga", 0.6667, 0.1667, 0.4211], ["Ga", 0.8333, 0.5, 0.4211], ["Ga", 0.0, 0.8333, 0.4211], ["Ga", 1.0, 0.3333, 0.4211], ["N", 0.0, 0.5, 0.4078], ["N", 0.1667, 0.8333, 0.4078], ["N", 0.0, 0.0, 0.4078], ["N", 0.1667, 0.3333, 0.4078], ["N", 0.3333, 0.6667, 0.4078], ["N", 0.3333, 0.1667, 0.4078], ["N", 0.5, 0.5, 0.4078], ["N", 0.6667, 0.8333, 0.4078], ["N", 0.5, 0.0, 0.4078], ["N", 0.6667, 0.3333, 0.4078], ["N", 0.8333, 0.6667, 0.4078], ["N", 0.8333, 0.1667, 0.4078], ["Ga", 0.0, 0.5, 0.3671], ["Ga", 0.1667, 0.8333, 0.3671], ["Ga", 0.0, 0.0, 0.3671], ["Ga", 0.1667, 0.3333, 0.3671], ["Ga", 0.3333, 0.6667, 0.3671], ["Ga", 0.3333, 0.1667, 0.3671], ["Ga", 0.5, 0.5, 0.3671], ["Ga", 0.6667, 0.8333, 0.3671], ["Ga", 0.5, 0.0, 0.3671], ["Ga", 0.6667, 0.3333, 0.3671], ["Ga", 0.8333, 0.6667, 0.3671], ["Ga", 0.8333, 0.1667, 0.3671], ["N", 0.1667, 0.6667, 0.3538], ["N", 0.3333, 1.0, 0.3538], ["N", 0.1667, 0.1667, 0.3538], ["N", 0.3333, 0.5, 0.3538], ["N", 0.5, 0.8333, 0.3538], ["N", 0.5, 0.3333, 0.3538], ["N", 0.6667, 0.6667, 0.3538], ["N", 0.8333, 1.0, 0.3538], ["N", 0.6667, 0.1667, 0.3538], ["N", 0.8333, 0.5, 0.3538], ["N", 0.0, 0.8333, 0.3538], ["N", 1.0, 0.3333, 0.3538], ["H", 0.3333, 1.0, 0.3326], ["H", 0.1667, 0.1667, 0.3326], ["H", 0.3333, 0.5, 0.3326], ["H", 0.5, 0.8333, 0.3326], ["H", 0.6667, 0.6667, 0.3326], ["H", 0.6667, 0.1667, 0.3326], ["H", 0.8333, 0.5, 0.3326], ["H", 0.0, 0.8333, 0.3326], ["H", 1.0, 0.3333, 0.3326], ["Ga", 0.0023, 0.5016, 0.0008], ["Ga", 0.1738, 0.8361, 0.9996], ["Ga", 0.9984, 0.9954, 0.9972], ["Ga", 0.1623, 0.3292, 0.9987], ["Ga", 0.3314, 0.6635, 0.9993], ["Ga", 0.3303, 0.1697, 0.0005], ["Ga", 0.4991, 0.4974, 0.0001], ["Ga", 0.6635, 0.8347, 0.0022], ["Ga", 0.4972, 0.9981, 0.0011], ["Ga", 0.6668, 0.3307, 0.0017], ["Ga", 0.8339, 0.6652, 0.999], ["Ga", 0.8335, 0.1655, 0.9994], ["N", 0.1698, 0.669, 0.0138], ["N", 0.3345, 0.005, 0.0134], ["N", 0.1617, 0.1647, 0.0128], ["N", 0.3309, 0.4955, 0.0125], ["N", 0.4939, 0.8299, 0.0141], ["N", 0.5003, 0.3328, 0.0141], ["N", 0.6662, 0.6666, 0.0128], ["N", 0.8347, 0.9998, 0.013], ["N", 0.6667, 0.1636, 0.0135], ["N", 0.8333, 0.4985, 0.0133], ["N", 0.0031, 0.8317, 0.0123], ["N", 0.9982, 0.3314, 0.013], ["Ga", 0.1676, 0.6675, 0.0539], ["Ga", 0.3333, 0.0007, 0.0539], ["Ga", 0.1654, 0.1663, 0.0534], ["Ga", 0.3327, 0.4992, 0.0534], ["Ga", 0.4984, 0.8324, 0.0543], ["Ga", 0.4997, 0.3331, 0.0542], ["Ga", 0.6668, 0.6663, 0.0537], ["Ga", 0.8347, 0.0007, 0.0535], ["Ga", 0.6671, 0.1661, 0.054], ["Ga", 0.8337, 0.5004, 0.0538], ["Ga", 0.0007, 0.8336, 0.053], ["Ga", 0.9999, 0.3328, 0.0536], ["N", 0.0, 0.5, 0.0673], ["N", 0.1667, 0.8333, 0.0673], ["N", 0.0, 0.0, 0.0673], ["N", 0.1667, 0.3333, 0.0673], ["N", 0.3333, 0.6667, 0.0673], ["N", 0.3333, 0.1667, 0.0673], ["N", 0.5, 0.5, 0.0673], ["N", 0.6667, 0.8333, 0.0673], ["N", 0.5, 0.0, 0.0673], ["N", 0.6667, 0.3333, 0.0673], ["N", 0.8333, 0.6667, 0.0673], ["N", 0.8333, 0.1667, 0.0673], ["Ga", 0.0, 0.5, 0.1079], ["Ga", 0.1667, 0.8333, 0.1079], ["Ga", 0.0, 0.0, 0.1079], ["Ga", 0.1667, 0.3333, 0.1079], ["Ga", 0.3333, 0.6667, 0.1079], ["Ga", 0.3333, 0.1667, 0.1079], ["Ga", 0.5, 0.5, 0.1079], ["Ga", 0.6667, 0.8333, 0.1079], ["Ga", 0.5, 0.0, 0.1079], ["Ga", 0.6667, 0.3333, 0.1079], ["Ga", 0.8333, 0.6667, 0.1079], ["Ga", 0.8333, 0.1667, 0.1079], ["N", 0.1667, 0.6667, 0.1212], ["N", 0.3333, 1.0, 0.1212], ["N", 0.1667, 0.1667, 0.1212], ["N", 0.3333, 0.5, 0.1212], ["N", 0.5, 0.8333, 0.1212], ["N", 0.5, 0.3333, 0.1212], ["N", 0.6667, 0.6667, 0.1212], ["N", 0.8333, 1.0, 0.1212], ["N", 0.6667, 0.1667, 0.1212], ["N", 0.8333, 0.5, 0.1212], ["N", 0.0, 0.8333, 0.1212], ["N", 1.0, 0.3333, 0.1212], ["Ga", 0.1667, 0.6667, 0.1619], ["Ga", 0.3333, 1.0, 0.1619], ["Ga", 0.1667, 0.1667, 0.1619], ["Ga", 0.3333, 0.5, 0.1619], ["Ga", 0.5, 0.8333, 0.1619], ["Ga", 0.5, 0.3333, 0.1619], ["Ga", 0.6667, 0.6667, 0.1619], ["Ga", 0.8333, 1.0, 0.1619], ["Ga", 0.6667, 0.1667, 0.1619], ["Ga", 0.8333, 0.5, 0.1619], ["Ga", 0.0, 0.8333, 0.1619], ["Ga", 1.0, 0.3333, 0.1619], ["N", 0.0, 0.5, 0.1752], ["N", 0.1667, 0.8333, 0.1752], ["N", 0.0, 0.0, 0.1752], ["N", 0.1667, 0.3333, 0.1752], ["N", 0.3333, 0.6667, 0.1752], ["N", 0.3333, 0.1667, 0.1752], ["N", 0.5, 0.5, 0.1752], ["N", 0.6667, 0.8333, 0.1752], ["N", 0.5, 0.0, 0.1752], ["N", 0.6667, 0.3333, 0.1752], ["N", 0.8333, 0.6667, 0.1752], ["N", 0.8333, 0.1667, 0.1752], ["Ga", 0.0, 0.5, 0.2158], ["Ga", 0.1667, 0.8333, 0.2158], ["Ga", 0.0, 0.0, 0.2158], ["Ga", 0.1667, 0.3333, 0.2158], ["Ga", 0.3333, 0.6667, 0.2158], ["Ga", 0.3333, 0.1667, 0.2158], ["Ga", 0.5, 0.5, 0.2158], ["Ga", 0.6667, 0.8333, 0.2158], ["Ga", 0.5, 0.0, 0.2158], ["Ga", 0.6667, 0.3333, 0.2158], ["Ga", 0.8333, 0.6667, 0.2158], ["Ga", 0.8333, 0.1667, 0.2158], ["N", 0.1667, 0.6667, 0.2291], ["N", 0.3333, 1.0, 0.2291], ["N", 0.1667, 0.1667, 0.2291], ["N", 0.3333, 0.5, 0.2291], ["N", 0.5, 0.8333, 0.2291], ["N", 0.5, 0.3333, 0.2291], ["N", 0.6667, 0.6667, 0.2291], ["N", 0.8333, 1.0, 0.2291], ["N", 0.6667, 0.1667, 0.2291], ["N", 0.8333, 0.5, 0.2291], ["N", 0.0, 0.8333, 0.2291], ["N", 1.0, 0.3333, 0.2291], ["H", 0.3333, 1.0, 0.2503], ["H", 0.1667, 0.1667, 0.2503], ["H", 0.3333, 0.5, 0.2503], ["H", 0.5, 0.8333, 0.2503], ["H", 0.6667, 0.6667, 0.2503], ["H", 0.6667, 0.1667, 0.2503], ["H", 0.8333, 0.5, 0.2503], ["H", 0.0, 0.8333, 0.2503], ["H", 1.0, 0.3333, 0.2503], ["O", 0.682, 0.2951, 0.8594], ["Nb", 0.1593, 0.7938, 0.7434], ["O", 0.904, 0.6804, 0.6165], ["O", 0.5329, 0.4524, 0.8523], ["Nb", 0.1616, 0.4748, 0.6408], ["O", 0.612, 0.5818, 0.6772], ["O", 0.2173, 0.8477, 0.9618], ["O", 0.0436, 0.8971, 0.6791], ["O", 0.9202, 0.0143, 0.7449], ["O", 0.0174, 0.6927, 0.8745], ["O", 0.6388, 0.8444, 0.9644], ["Nb", 0.8263, 0.5124, 0.773], ["O", 0.1995, 0.909, 0.7826], ["O", 0.6809, 0.1077, 0.7872], ["O", 0.2852, 0.6375, 0.6214], ["Nb", 0.5915, 0.9095, 0.8085], ["O", 0.0012, 0.4754, 0.6203], ["O", 0.5227, 0.6446, 0.8918], ["O", 0.0184, 0.4121, 0.6686], ["La", 0.0156, 0.9568, 0.7846], ["O", 0.8514, 0.6844, 0.7856], ["O", 0.3625, 0.9096, 0.7409], ["O", 0.0075, 0.0046, 0.882], ["La", 0.016, 0.6999, 0.9327], ["O", 0.8227, 0.5128, 0.6681], ["O", 0.6399, 0.407, 0.7836], ["La", 0.0378, 0.4661, 0.7175], ["La", 0.6354, 0.3894, 0.7023], ["O", 0.8123, 0.1519, 0.9603], ["O", 0.3796, 0.1048, 0.821], ["Nb", 0.4514, 0.4765, 0.658], ["O", 0.8026, 0.7318, 0.8466], ["La", 0.4434, 0.1769, 0.8667], ["Nb", 0.3248, 0.3741, 0.7549], ["O", 0.817, 0.9176, 0.6879], ["La", 0.129, 0.1188, 0.9252], ["O", 0.0484, 0.5159, 0.9132], ["O", 0.5097, 0.4799, 0.9618], ["O", 0.7098, 0.8679, 0.7878], ["Nb", 0.9663, 0.8363, 0.8677], ["O", 0.4962, 0.9892, 0.9624], ["Nb", 0.2596, 0.888, 0.8236], ["O", 0.6452, 0.3129, 0.963], ["Nb", 0.3506, 0.948, 0.9302], ["O", 0.2596, 0.1907, 0.767], ["O", 0.5168, 0.743, 0.8289], ["Nb", 0.3939, 0.4637, 0.8766], ["O", 0.7287, 0.2386, 0.6736], ["O", 0.5923, 0.4395, 0.9116], ["O", 0.2431, 0.0113, 0.6118], ["La", 0.6164, 0.6141, 0.8094], ["O", 0.1697, 0.33, 0.622], ["O", 0.8826, 0.2621, 0.7414], ["O", 0.3117, 0.2728, 0.8869], ["Nb", 0.9809, 0.9774, 0.708], ["La", 0.8359, 0.7468, 0.652], ["La", 0.4468, 0.1297, 0.7764], ["O", 0.7223, 0.9199, 0.914], ["O", 0.1373, 0.3256, 0.9594], ["La", 0.7201, 0.0118, 0.6556], ["O", 0.3222, 0.7919, 0.9107], ["O", 0.4353, 0.154, 0.919], ["O", 0.8189, 0.1884, 0.6232], ["Nb", 0.5097, 0.3205, 0.9431], ["O", 0.0468, 0.8769, 0.7365], ["O", 0.0984, 0.1506, 0.6953], ["La", 0.6707, 0.6908, 0.9333], ["O", 0.8263, 0.4916, 0.7339], ["Nb", 0.8253, 0.3732, 0.6468], ["O", 0.6739, 0.8341, 0.6249], ["La", 0.153, 0.4961, 0.8], ["O", 0.3927, 0.4891, 0.7863], ["O", 0.1868, 0.9396, 0.9143], ["O", 0.8316, 0.6599, 0.9613], ["O", 0.5624, 0.0258, 0.9119], ["La", 0.7518, 0.515, 0.8743], ["O", 0.1895, 0.6938, 0.823], ["O", 0.2989, 0.5011, 0.6693], ["O", 0.0324, 0.5201, 0.9636], ["La", 0.8176, 0.2493, 0.8293], ["O", 0.187, 0.4195, 0.7463], ["La", 0.1649, 0.5933, 0.8718], ["O", 0.952, 0.1613, 0.7923], ["O", 0.3589, 0.9145, 0.8572], ["O", 0.513, 0.9499, 0.6815], ["O", 0.0316, 0.4137, 0.8413], ["O", 0.0807, 0.6241, 0.7625], ["Nb", 0.6679, 0.0023, 0.942], ["O", 0.302, 0.4961, 0.8492], ["O", 0.9019, 0.4255, 0.7943], ["O", 0.661, 0.9833, 0.7349], ["Nb", 0.524, 0.9995, 0.7177], ["O", 0.4967, 0.5064, 0.6209], ["O", 0.6877, 0.3483, 0.6207], ["Nb", 0.1683, 0.491, 0.9407], ["O", 0.9808, 0.9946, 0.6249], ["O", 0.0967, 0.9048, 0.8343], ["La", 0.5456, 0.8608, 0.8783], ["O", 0.0013, 0.9894, 0.9597], ["O", 0.3174, 0.6291, 0.9609], ["La", 0.1768, 0.0926, 0.6512], ["O", 0.4138, 0.2998, 0.6664], ["O", 0.1494, 0.7089, 0.7105], ["O", 0.5507, 0.1758, 0.7261], ["O", 0.6757, 0.011, 0.8413], ["O", 0.4633, 0.4144, 0.7295], ["O", 0.8522, 0.7304, 0.9028], ["Nb", 0.8267, 0.1091, 0.7623], ["O", 0.423, 0.9045, 0.7983], ["O", 0.3301, 0.1972, 0.9621], ["O", 0.2568, 0.471, 0.9076]]}, "definitions": "The barrier for holes is the channel's valence edge less the insulator's, and that for electrons is the insulator's conduction edge less the channel's. By our own rule, the glass's valence edge passes over one filled level for every 20 anions, which in oxides usually puts it 0.2 to 0.7 eV under the highest, and with nitrogen can put it further. Its conduction edge passes over up to as many empty levels that are spread over fewer than ten atoms.", "run_times": ["r²SCAN and HSE06 on the channel's crystal (4 atoms): 11 s on 16 vCPUs (Intel Xeon).", "melt, quench and vibrations of the glass with PET-MAD, 6 runs (96 atoms): 1,830 to 2,358 s each on 4 vCPUs (AMD EPYC).", "r²SCAN relaxation of the glass in the DFT code, 6 runs (96 atoms): 200 to 916 s each on 16 vCPUs (AMD EPYC).", "levels of the glass in the DFT code, once with HSE06 and twice with dielectric-dependent PBE0, 6 runs (96 atoms): 263 to 400 s each on 16 vCPUs (AMD EPYC, Intel Xeon).", "melt and quench of the insulator on the channel with PET-MAD, 10 runs (279 atoms): 1,415 to 2,935 s each on 16 vCPUs (AMD EPYC).", "r²SCAN relaxation of the stack in the DFT code, 10 runs (369 atoms): 418 to 813 s each on 16 vCPUs (AMD EPYC)."]}